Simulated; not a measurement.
{"series": "Hf0.5Zr0.5O2 with n Ge on cation sites and 1 uncompensated anion vacancy, in a cell of 32 formula units, stress-free", "what_changes": "the number n", "about": "These values are gathered from the members' own records, and the series may have further members that aren't given here. A pair of members is compared in the methods that have both. The methods disagree on it if two put it in opposite orders, each by more than any stated margin, and it's otherwise too close to tell if one is within that margin. Signs are counted likewise. A percentage is null where the mean size is within the margin. Agreement between methods doesn't show that they're right.", "quantities": [{"quantity": "the monoclinic (P2₁/c) phase's energy over the polar phase's, in meV per formula unit", "methods_and_checks": ["DFT, from structures that the learned potential PET-MAD proposed. Each semilocal functional has its own relaxations, and any other method is a single point on those of r²SCAN+rVV10. The nearest checks against measurements follow, for r²SCAN+rVV10. The tetragonal phase's energy over the monoclinic's at 0 K, against the heats of that change in hot HfO2 and ZrO2: 28% too high on 2 values (mark 30%); the change is 98% off. This missed our marks. Whether the dopants with which one lab found a high remanent polarisation (Y, La, Sr, Ba, Nd, Sm and Er) favour polar over monoclinic HfO2, at 6.25%, more than those with a low one (Al, Ga, In, Mg, Co and Ni): 42 of 42 pairs go the right way. This met our marks. The order within either group wasn't tested. Which way HfO2's phases move with more Y, Sr, Ba, Mg or Ce, against experiment: 5 of 6 go the right way. This met our marks. The wrong one is Mg's."], "members": [{"member": "n = 0 (Hf16Zr16O63)", "r²SCAN+rVV10": -32.8, "r²SCAN": -49.5, "PBEsol": -50.1, "LDA": -37.8, "HSE06": -59.3}, {"member": "n = 1 (Zr16Hf15GeO63)", "r²SCAN+rVV10": -26.3, "r²SCAN": -42.8, "PBEsol": -43.7, "LDA": -31.6, "HSE06": -53.0}, {"member": "n = 2 (Hf15Zr15Ge2O63)", "r²SCAN+rVV10": -31.7, "r²SCAN": -47.3, "PBEsol": -49.3, "LDA": -38.1, "HSE06": -58.7}], "agreement": {"margin": 2.0, "all methods": {"on_each_member's_sign": {"agree": 3, "disagree": 0}, "on_each_pair's_order": {"agree": 2, "disagree": 0, "too_close_to_tell": 1}}, "r²SCAN against r²SCAN+rVV10": {"on_each_member's_sign": {"agree": 3, "disagree": 0}, "on_each_pair's_order": {"agree": 2, "disagree": 0, "too_close_to_tell": 1}, "mean_difference": -16.3, "mean_absolute_difference_as_percent_of_the_mean_size": 53.7, "mean_absolute_difference_in_changes_between_members_as_percent_of_their_mean_size": 16.9}, "PBEsol against r²SCAN+rVV10": {"on_each_member's_sign": {"agree": 3, "disagree": 0}, "on_each_pair's_order": {"agree": 2, "disagree": 0, "too_close_to_tell": 1}, "mean_difference": -17.4, "mean_absolute_difference_as_percent_of_the_mean_size": 57.6, "mean_absolute_difference_in_changes_between_members_as_percent_of_their_mean_size": 4.6}, "LDA against r²SCAN+rVV10": {"on_each_member's_sign": {"agree": 3, "disagree": 0}, "on_each_pair's_order": {"agree": 2, "disagree": 0, "too_close_to_tell": 1}, "mean_difference": -5.57, "mean_absolute_difference_as_percent_of_the_mean_size": 18.4, "mean_absolute_difference_in_changes_between_members_as_percent_of_their_mean_size": 21.5}, "HSE06 against r²SCAN+rVV10": {"on_each_member's_sign": {"agree": 3, "disagree": 0}, "on_each_pair's_order": {"agree": 2, "disagree": 0, "too_close_to_tell": 1}, "mean_difference": -26.7, "mean_absolute_difference_as_percent_of_the_mean_size": 88.3, "mean_absolute_difference_in_changes_between_members_as_percent_of_their_mean_size": 7.7}}}, {"quantity": "the tetragonal (P4₂/nmc) phase's energy over the polar phase's, in meV per formula unit", "methods_and_checks": ["DFT, from structures that the learned potential PET-MAD proposed. Each semilocal functional has its own relaxations, and any other method is a single point on those of r²SCAN+rVV10. The nearest checks against measurements follow, for r²SCAN+rVV10. The tetragonal phase's energy over the monoclinic's at 0 K, against the heats of that change in hot HfO2 and ZrO2: 28% too high on 2 values (mark 30%); the change is 98% off. This missed our marks. Whether the dopants with which one lab found a high remanent polarisation (Y, La, Sr, Ba, Nd, Sm and Er) favour polar over monoclinic HfO2, at 6.25%, more than those with a low one (Al, Ga, In, Mg, Co and Ni): 42 of 42 pairs go the right way. This met our marks. The order within either group wasn't tested. Which way HfO2's phases move with more Y, Sr, Ba, Mg or Ce, against experiment: 5 of 6 go the right way. This met our marks. The wrong one is Mg's."], "members": [{"member": "n = 0 (Hf16Zr16O63)", "r²SCAN+rVV10": 51.3, "r²SCAN": 53.8, "PBEsol": 48.8, "LDA": 37.4, "HSE06": 51.2}, {"member": "n = 1 (Zr16Hf15GeO63)", "note": "Its own record lists a doubt. The cell that is listed as tetragonal is so only on average. It has distorted with the cell's own period, and only 52% of the Hf and Zr that could have eight bonds keep them. An undistorted tetragonal phase would lie higher.", "r²SCAN+rVV10": 26.4, "r²SCAN": 28.3, "PBEsol": 26.3, "LDA": 18.7, "HSE06": 26.6}, {"member": "n = 2 (Hf15Zr15Ge2O63)", "note": "Its own record lists a doubt. The cell that is listed as tetragonal is so only on average. It has distorted with the cell's own period, and only 69% of the Hf and Zr that could have eight bonds keep them. An undistorted tetragonal phase would lie higher.", "r²SCAN+rVV10": 1.8, "r²SCAN": 4.3, "PBEsol": 5.4, "LDA": -4.7, "HSE06": 2.6}], "agreement": {"margin": 2.0, "all methods": {"on_each_member's_sign": {"agree": 2, "disagree": 1}, "on_each_pair's_order": {"agree": 3, "disagree": 0}}, "r²SCAN against r²SCAN+rVV10": {"on_each_member's_sign": {"agree": 2, "disagree": 0, "too_close_to_tell": 1}, "on_each_pair's_order": {"agree": 3, "disagree": 0}, "mean_difference": 2.3, "mean_absolute_difference_as_percent_of_the_mean_size": 8.7, "mean_absolute_difference_in_changes_between_members_as_percent_of_their_mean_size": 1.2}, "PBEsol against r²SCAN+rVV10": {"on_each_member's_sign": {"agree": 2, "disagree": 0, "too_close_to_tell": 1}, "on_each_pair's_order": {"agree": 3, "disagree": 0}, "mean_difference": 0.333, "mean_absolute_difference_as_percent_of_the_mean_size": 7.8, "mean_absolute_difference_in_changes_between_members_as_percent_of_their_mean_size": 12.3}, "LDA against r²SCAN+rVV10": {"on_each_member's_sign": {"agree": 2, "disagree": 0, "too_close_to_tell": 1}, "on_each_pair's_order": {"agree": 3, "disagree": 0}, "mean_difference": -9.37, "mean_absolute_difference_as_percent_of_the_mean_size": 35.3, "mean_absolute_difference_in_changes_between_members_as_percent_of_their_mean_size": 14.9}, "HSE06 against r²SCAN+rVV10": {"on_each_member's_sign": {"agree": 2, "disagree": 0, "too_close_to_tell": 1}, "on_each_pair's_order": {"agree": 3, "disagree": 0}, "mean_difference": 0.3, "mean_absolute_difference_as_percent_of_the_mean_size": 1.4, "mean_absolute_difference_in_changes_between_members_as_percent_of_their_mean_size": 1.8}}}, {"quantity": "the polar phase's gap, in eV", "methods_and_checks": ["DFT, from structures that the learned potential PET-MAD proposed. Each semilocal functional has its own relaxations, and any other method is a single point on those of r²SCAN+rVV10. The gap counts a defect's level. The nearest checks against measurements follow. The HSE06 gap, against a film of Hf0.5Zr0.5O2: 6% too high on 1 value (mark 10%). This met our marks."], "members": [{"member": "n = 0 (Hf16Zr16O63)", "r²SCAN+rVV10": 1.78, "r²SCAN": 1.76, "PBEsol": 1.44, "LDA": 1.41, "HSE06": 2.42}, {"member": "n = 1 (Zr16Hf15GeO63)", "r²SCAN+rVV10": 3.07, "r²SCAN": 3.12, "PBEsol": 2.67, "LDA": 2.59, "HSE06": 3.82}, {"member": "n = 2 (Hf15Zr15Ge2O63)", "r²SCAN+rVV10": 3.01, "r²SCAN": 3.05, "PBEsol": 2.51, "LDA": 2.46, "HSE06": 3.77}], "agreement": {"margin": 0.03, "all methods": {"on_each_member's_sign": {"agree": 3, "disagree": 0}, "on_each_pair's_order": {"agree": 3, "disagree": 0}}, "r²SCAN against r²SCAN+rVV10": {"on_each_member's_sign": {"agree": 3, "disagree": 0}, "on_each_pair's_order": {"agree": 3, "disagree": 0}, "mean_difference": 0.0233, "mean_absolute_difference_as_percent_of_the_mean_size": 1.4, "mean_absolute_difference_in_changes_between_members_as_percent_of_their_mean_size": 5.4}, "PBEsol against r²SCAN+rVV10": {"on_each_member's_sign": {"agree": 3, "disagree": 0}, "on_each_pair's_order": {"agree": 3, "disagree": 0}, "mean_difference": -0.413, "mean_absolute_difference_as_percent_of_the_mean_size": 15.8, "mean_absolute_difference_in_changes_between_members_as_percent_of_their_mean_size": 12.4}, "LDA against r²SCAN+rVV10": {"on_each_member's_sign": {"agree": 3, "disagree": 0}, "on_each_pair's_order": {"agree": 3, "disagree": 0}, "mean_difference": -0.467, "mean_absolute_difference_as_percent_of_the_mean_size": 17.8, "mean_absolute_difference_in_changes_between_members_as_percent_of_their_mean_size": 14.0}, "HSE06 against r²SCAN+rVV10": {"on_each_member's_sign": {"agree": 3, "disagree": 0}, "on_each_pair's_order": {"agree": 3, "disagree": 0}, "mean_difference": 0.717, "mean_absolute_difference_as_percent_of_the_mean_size": 27.4, "mean_absolute_difference_in_changes_between_members_as_percent_of_their_mean_size": 9.3}}}, {"quantity": "the barrier to uniform reversal by the tetragonal structure, in meV per formula unit", "methods_and_checks": ["DFT, from structures that the learned potential PET-MAD proposed. Each semilocal functional has its own relaxations, and any other method is a single point on those of r²SCAN+rVV10. A barrier is its top over the starting state, so it leaves out the larger climb from any lower structure on the way. Barriers have no measured values. The nearest checks against measurements follow, for r²SCAN+rVV10. The steepest slope of a uniform reversal's energy against its polarisation, on the route where it's least, against the coercive fields along c of (111) HfO2 films with Ce, Y or Zr: 7.7 times as large on 5 values (mark 50%). This missed our marks. Films switch by nuclei and moving walls."], "members": [{"member": "n = 0 (Hf16Zr16O63)", "r²SCAN+rVV10": 61.1, "r²SCAN": 59.9, "PBEsol": 58.7, "LDA": 56.5, "HSE06": 58.1}, {"member": "n = 1 (Zr16Hf15GeO63)", "r²SCAN+rVV10": 46.1, "r²SCAN": 46.2, "PBEsol": 46.8, "LDA": 45.2, "HSE06": 44.3}, {"member": "n = 2 (Hf15Zr15Ge2O63)", "note": "Its own record lists a doubt. The free path reaches the same state as the route by the tetragonal structure over a lower top whose rows are also in step, so that band's barrier may be only an upper bound. The rest of the free path needn't be uniform, though.", "r²SCAN": 35.5, "PBEsol": 39.2, "LDA": 39.8, "HSE06": 34.1}]}, {"quantity": "the barrier to uniform reversal across the cation planes, in meV per formula unit", "methods_and_checks": ["DFT, from structures that the learned potential PET-MAD proposed. Each semilocal functional has its own relaxations, and any other method is a single point on those of r²SCAN+rVV10. A barrier is its top over the starting state, so it leaves out the larger climb from any lower structure on the way. Barriers have no measured values. The nearest checks against measurements follow, for r²SCAN+rVV10. The steepest slope of a uniform reversal's energy against its polarisation, on the route where it's least, against the coercive fields along c of (111) HfO2 films with Ce, Y or Zr: 7.7 times as large on 5 values (mark 50%). This missed our marks. Films switch by nuclei and moving walls."], "members": [{"member": "n = 0 (Hf16Zr16O63)", "r²SCAN+rVV10": 138.1, "r²SCAN": 153.1, "PBEsol": 141.1, "LDA": 134.0, "HSE06": 173.0}, {"member": "n = 1 (Zr16Hf15GeO63)", "r²SCAN+rVV10": 143.7, "r²SCAN": 156.0, "PBEsol": 144.5, "LDA": 140.1, "HSE06": 173.7}, {"member": "n = 2 (Hf15Zr15Ge2O63)", "r²SCAN+rVV10": 146.2, "r²SCAN": 158.4, "PBEsol": 145.6, "LDA": 141.2, "HSE06": 176.3}], "agreement": {"margin": 2.0, "all methods": {"on_each_member's_sign": {"agree": 3, "disagree": 0}, "on_each_pair's_order": {"agree": 1, "disagree": 0, "too_close_to_tell": 2}}, "r²SCAN against r²SCAN+rVV10": {"on_each_member's_sign": {"agree": 3, "disagree": 0}, "on_each_pair's_order": {"agree": 3, "disagree": 0}, "mean_difference": 13.2, "mean_absolute_difference_as_percent_of_the_mean_size": 9.2, "mean_absolute_difference_in_changes_between_members_as_percent_of_their_mean_size": 34.6}, "PBEsol against r²SCAN+rVV10": {"on_each_member's_sign": {"agree": 3, "disagree": 0}, "on_each_pair's_order": {"agree": 2, "disagree": 0, "too_close_to_tell": 1}, "mean_difference": 1.07, "mean_absolute_difference_as_percent_of_the_mean_size": 1.0, "mean_absolute_difference_in_changes_between_members_as_percent_of_their_mean_size": 44.4}, "LDA against r²SCAN+rVV10": {"on_each_member's_sign": {"agree": 3, "disagree": 0}, "on_each_pair's_order": {"agree": 2, "disagree": 0, "too_close_to_tell": 1}, "mean_difference": -4.23, "mean_absolute_difference_as_percent_of_the_mean_size": 3.0, "mean_absolute_difference_in_changes_between_members_as_percent_of_their_mean_size": 17.3}, "HSE06 against r²SCAN+rVV10": {"on_each_member's_sign": {"agree": 3, "disagree": 0}, "on_each_pair's_order": {"agree": 2, "disagree": 0, "too_close_to_tell": 1}, "mean_difference": 31.7, "mean_absolute_difference_as_percent_of_the_mean_size": 22.2, "mean_absolute_difference_in_changes_between_members_as_percent_of_their_mean_size": 60.5}}}, {"quantity": "the barrier on the lowest free path found, in meV per formula unit", "methods_and_checks": ["DFT, from structures that the learned potential PET-MAD proposed. Each semilocal functional has its own relaxations, and any other method is a single point on those of r²SCAN+rVV10. A barrier is its top over the starting state, so it leaves out the larger climb from any lower structure on the way. On a free path the rows of atoms needn't reverse in step, so its barrier depends on the cell's size. The main method is r²SCAN+rVV10. The other methods have only the saddle that is highest in the main one. Barriers have no measured values. The nearest checks against measurements follow, for r²SCAN+rVV10. The steepest slope of a uniform reversal's energy against its polarisation, on the route where it's least, against the coercive fields along c of (111) HfO2 films with Ce, Y or Zr: 7.7 times as large on 5 values (mark 50%). This missed our marks. Films switch by nuclei and moving walls."], "members": [{"member": "n = 0 (Hf16Zr16O63)", "note": "Its own record lists a doubt. r²SCAN+rVV10 found no saddle near the free path's top, which was only relaxed across PET-MAD's path, and wasn't relaxed in other functionals.", "r²SCAN+rVV10": 55.0}, {"member": "n = 1 (Zr16Hf15GeO63)", "r²SCAN+rVV10": 38.3, "r²SCAN": 37.8, "PBEsol": 39.3, "LDA": 36.7, "HSE06": 37.4}, {"member": "n = 2 (Hf15Zr15Ge2O63)", "note": "Its rows are in step at its top.", "r²SCAN+rVV10": 31.1, "r²SCAN": 28.6, "PBEsol": 32.1, "LDA": 32.5, "HSE06": 26.8}]}, {"quantity": "the polarisation that reverses by the tetragonal structure, in μC/cm²", "methods_and_checks": ["DFT, from structures that the learned potential PET-MAD proposed. Each semilocal functional has its own relaxations, and any other method is a single point on those of r²SCAN+rVV10. The nearest checks against measurements follow, for r²SCAN+rVV10. The polarisation by the tetragonal route, against spontaneous ones inferred from Y-doped HfO2 films: 12% off on 3 values (mark 20%). This met our marks. That polarisation, against √3 times the remanent one of (111) HfO2 films with Ce, Y or Zr: 2.1 times as large on 5 values (mark 20%); the changes are 46% off; 2 of 2 go the right way. This missed our marks. A remanent value counts only the part of a film that is polar and switches."], "members": [{"member": "n = 0 (Hf16Zr16O63)", "r²SCAN+rVV10": 54.8, "r²SCAN": 52.7, "PBEsol": 55.4, "LDA": 57.7}, {"member": "n = 1 (Zr16Hf15GeO63)", "r²SCAN+rVV10": 48.2, "r²SCAN": 46.1, "PBEsol": 49.1, "LDA": 51.3}, {"member": "n = 2 (Hf15Zr15Ge2O63)", "r²SCAN+rVV10": 43.8, "r²SCAN": 41.2, "PBEsol": 45.3, "LDA": 47.9}], "agreement": {"margin": 0.3, "all methods": {"on_each_member's_sign": {"agree": 3, "disagree": 0}, "on_each_pair's_order": {"agree": 3, "disagree": 0}}, "r²SCAN against r²SCAN+rVV10": {"on_each_member's_sign": {"agree": 3, "disagree": 0}, "on_each_pair's_order": {"agree": 3, "disagree": 0}, "mean_difference": -2.27, "mean_absolute_difference_as_percent_of_the_mean_size": 4.6, "mean_absolute_difference_in_changes_between_members_as_percent_of_their_mean_size": 4.5}, "PBEsol against r²SCAN+rVV10": {"on_each_member's_sign": {"agree": 3, "disagree": 0}, "on_each_pair's_order": {"agree": 3, "disagree": 0}, "mean_difference": 1.0, "mean_absolute_difference_as_percent_of_the_mean_size": 2.0, "mean_absolute_difference_in_changes_between_members_as_percent_of_their_mean_size": 8.2}, "LDA against r²SCAN+rVV10": {"on_each_member's_sign": {"agree": 3, "disagree": 0}, "on_each_pair's_order": {"agree": 3, "disagree": 0}, "mean_difference": 3.37, "mean_absolute_difference_as_percent_of_the_mean_size": 6.9, "mean_absolute_difference_in_changes_between_members_as_percent_of_their_mean_size": 10.9}}}, {"quantity": "the polarisation that reverses across the cation planes, in μC/cm²", "methods_and_checks": ["DFT, from structures that the learned potential PET-MAD proposed. Each semilocal functional has its own relaxations, and any other method is a single point on those of r²SCAN+rVV10. The nearest checks against measurements follow, for r²SCAN+rVV10. The polarisation by the tetragonal route, against spontaneous ones inferred from Y-doped HfO2 films: 12% off on 3 values (mark 20%). This met our marks. That polarisation, against √3 times the remanent one of (111) HfO2 films with Ce, Y or Zr: 2.1 times as large on 5 values (mark 20%); the changes are 46% off; 2 of 2 go the right way. This missed our marks. A remanent value counts only the part of a film that is polar and switches."], "members": [{"member": "n = 0 (Hf16Zr16O63)", "r²SCAN+rVV10": 66.3, "r²SCAN": 67.9, "PBEsol": 66.1, "LDA": 65.7}, {"member": "n = 1 (Zr16Hf15GeO63)", "r²SCAN+rVV10": 69.0, "r²SCAN": 70.5, "PBEsol": 68.3, "LDA": 68.1}, {"member": "n = 2 (Hf15Zr15Ge2O63)", "r²SCAN+rVV10": 72.6, "r²SCAN": 74.1, "PBEsol": 71.8, "LDA": 71.5}], "agreement": {"margin": 0.3, "all methods": {"on_each_member's_sign": {"agree": 3, "disagree": 0}, "on_each_pair's_order": {"agree": 3, "disagree": 0}}, "r²SCAN against r²SCAN+rVV10": {"on_each_member's_sign": {"agree": 3, "disagree": 0}, "on_each_pair's_order": {"agree": 3, "disagree": 0}, "mean_difference": 1.53, "mean_absolute_difference_as_percent_of_the_mean_size": 2.2, "mean_absolute_difference_in_changes_between_members_as_percent_of_their_mean_size": 1.6}, "PBEsol against r²SCAN+rVV10": {"on_each_member's_sign": {"agree": 3, "disagree": 0}, "on_each_pair's_order": {"agree": 3, "disagree": 0}, "mean_difference": -0.567, "mean_absolute_difference_as_percent_of_the_mean_size": 0.8, "mean_absolute_difference_in_changes_between_members_as_percent_of_their_mean_size": 9.5}, "LDA against r²SCAN+rVV10": {"on_each_member's_sign": {"agree": 3, "disagree": 0}, "on_each_pair's_order": {"agree": 3, "disagree": 0}, "mean_difference": -0.867, "mean_absolute_difference_as_percent_of_the_mean_size": 1.3, "mean_absolute_difference_in_changes_between_members_as_percent_of_their_mean_size": 7.9}}}]}